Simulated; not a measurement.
{"formula": "Cs2SeBr4", "space_group": "I4/mmm", "property": "electric field gradients and quadrupole couplings", "method": {"name": "r²SCAN+rVV10", "program": "dft", "known_error": "In our tests on 74 crystals, 83 quadrupole couplings of various elements lay typically 10% from the measured ones, and within 25% four times in five, though small ones can be far off."}, "notes": ["The gradients are for atoms at rest. Vzz is the tensor's principal value of largest size. A coupling is the size of eQVzz/h, for the isotope's tabulated quadrupole moment Q (Stone, IAEA, INDC(NDS)-0833, 2021).", "The remaining notes are on the crystal's structure and ground state.", "The gap of a halide in r²SCAN+rVV10 is typically 25 to 35% too narrow, by our tests."], "values": {"sites": {"Cs": {"Vzz_1e21_V_per_m2": -3.49, "asymmetry": 0.0, "isotope": "133Cs", "quadrupole_coupling_size_MHz": 0.289, "highest_NQR_line_MHz": 0.062}, "Se": {"Vzz_1e21_V_per_m2": -100, "asymmetry": 0.0}, "Br": {"Vzz_1e21_V_per_m2": 39.2, "asymmetry": 0.01, "Vzz_axis": "at right angles to c (towards a neighbouring Se)", "isotope": "79Br", "quadrupole_coupling_size_MHz": 292, "highest_NQR_line_MHz": 146}}}, "structure": {"cell": {"a": 7.716, "c": 9.686}, "sites": [["Cs", "4d", 0, 0.5, 0.25], ["Se", "2a", 0, 0, 0], ["Br", "8h", 0.2402, 0.2402, 0]], "relaxed_in": "r²SCAN+rVV10", "starting_structure": "a calculated one from the Alexandria database"}, "ground_state": {"method": "r²SCAN+rVV10", "program": "dft", "energy_above_hull_meV_per_atom": 59, "magnetic_order": "none"}, "notes_on_the_results": {"notes": ["Among the atoms of Br, Vzz lies along 2 different directions.", "By Löwdin's projections, Br's p orbital along the axis of Vzz holds 1.54 electrons, and the two across it 1.87 each on average. These counts move charge from anions to cations, so they compare only between sites with like neighbours, and to about 0.03 electron. In our tests such counts followed large changes of a gradient, but not always those of about 10%."]}, "run_times": {"this_property": ["r²SCAN+rVV10 single point with electric field gradients (7 atoms, 5×5×5 k-mesh): 23 s on 4 vCPUs (Intel Xeon).", "r²SCAN+rVV10 single point (7 atoms, 5×5×5 k-mesh): 25 s on 4 vCPUs (Intel Xeon).", "Together these used 3.2 vCPU-minutes."]}}